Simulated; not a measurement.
{"formula": "Sc2ZrInB", "space_group": "P4/mmm", "property": "plasma frequency and Fermi velocity", "method": {"name": "r²SCAN", "program": "The DFT code and BoltzTraP2 26.3.1", "known_error": "In our tests on 28 metals, its plasma frequencies missed the measured ones by 13% in the median and were mostly too high, most of all in the magnets Fe and FeSn, at 1.7 and 2.6 times the measured."}, "notes": ["BoltzTraP2 interpolated the bands from 484 irreducible k-points. The sums over the Fermi surface are at 300 K, without spin–orbit coupling. The plasma frequency is Drude's, unscreened. All electrons are taken to have one mean free path λ, which isn't calculated. Correlations that make electrons heavier are left out."], "values": {"plasma_frequency_eV": 1.62, "rms_fermi_velocity_1e5_m_per_s": 2.91, "resistivity_times_mean_free_path_1e-16_ohm_m2": 56.4, "lowest_plasma_frequency_eV": 1.28, "highest_plasma_frequency_eV": 2.15, "resistivity_times_mean_free_path_along_best_axis_1e-16_ohm_m2": 33.6, "resistivity_times_mean_free_path_along_worst_axis_1e-16_ohm_m2": 85.3}, "structure": {"cell": {"a": 4.641, "c": 4.695}, "sites": [["Sc", "2e", 0, 0.5, 0.5], ["Zr", "1a", 0, 0, 0], ["In", "1c", 0.5, 0.5, 0], ["B", "1b", 0, 0, 0.5]], "relaxed_in": "r²SCAN", "starting_structure": "a calculated one from the Alexandria database"}, "ground_state": {"method": "r²SCAN", "program": "dft", "energy_above_hull_meV_per_atom": 75, "magnetic_order": "none"}, "notes_on_the_results": {"notes": ["The plasma frequency is 1.28 eV in the ab plane and 2.15 along c, with a root mean square of 1.62. On their own k-mesh, these sums have 0.24 states per eV and atom at the Fermi level.", "The resistivity times λ is 85.3 × 10⁻¹⁶ Ω m² in the ab plane and 33.6 along c, with a harmonic mean of 56.4."]}, "run_times": {"this_property": ["r²SCAN single point with band energies, 4 runs (5 atoms, 432 k-points): from 8 s (bands at 80 k-points) to 13 s (bands at 320 k-points) on 4 vCPUs (AMD EPYC), summing to 44 s.", "r²SCAN single point with band energies (5 atoms, 432 k-points, bands at 484 k-points): 8 s on 16 vCPUs (AMD EPYC).", "BoltzTraP2, band interpolation and Boltzmann transport, 3 runs (5 atoms, 7 bands): from 3 s (80 irreducible k-points) to 4 s (484 irreducible k-points) on 4 vCPUs (Intel Xeon), summing to 10 s.", "Together these used 5.7 vCPU-minutes."]}}